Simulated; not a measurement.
{"formula": "MgCoCl4·8H2O", "space_group": "P-1", "property": "effective masses", "method": {"name": "r²SCAN+U+rVV10 without spin–orbit coupling or phonons, as the bare bands' conductivity masses, averaged over each edge's carriers at 300 K", "program": "The DFT code and BoltzTraP2 26.3.1"}, "notes": ["A carrier's mass is the harmonic mean over directions.", "The distance to the next band is the least at one k-point, among the states within 0.1 eV of the edge.", "The moments are held in their order, which a real crystal may have lost at 300 K. Another order, even of nearly the same energy, can halve or double a heavy mass.", "Values are capped at 50 mₑ. A heavier mass is only rough, and the interpolation's noise can make it far too light.", "These masses can depend strongly on the U, and with the same U two codes differed by a quarter in one of our tests. Real carriers in such a crystal may hop as small polarons, which are left out.", "The remaining notes are on the crystal's structure and ground state.", "In our tests on oxides, the gap in r²SCAN with a U missed measured ones by 0.5 eV on average, and was about as often too wide as too narrow.", "r²SCAN+U+rVV10 can choose the wrong magnetic order, or give one to a crystal that really has none."], "caution": "Some of these results are doubtful; see the notes after them.", "structure": {"cell": {"a": 5.975, "b": 6.265, "c": 8.345, "alpha": 80.91, "beta": 89.91, "gamma": 82.74}, "sites": [["Mg", "1a", 0, 0, 0], ["Co", "1h", 0.5, 0.5, 0.5], ["O", "2i", 0.0989, 0.6793, 0.0967], ["O", "2i", 0.1719, 0.9416, 0.7947], ["O", "2i", 0.2425, 0.7442, 0.4354], ["O", "2i", 0.2904, 0.0951, 0.0883], ["H", "2i", 0.0145, 0.4037, 0.8494], ["H", "2i", 0.0946, 0.7311, 0.4839], ["H", "2i", 0.2233, 0.0437, 0.707], ["H", "2i", 0.2385, 0.6375, 0.1598], ["H", "2i", 0.2463, 0.7958, 0.7855], ["H", "2i", 0.2829, 0.1612, 0.1866], ["H", "2i", 0.2684, 0.8955, 0.4331], ["H", "2i", 0.3708, 0.1869, 0.0093], ["Cl", "2i", 0.2482, 0.2373, 0.4401], ["Cl", "2i", 0.378, 0.459, 0.7834]], "relaxed_in": "r²SCAN+U+rVV10 (U = 2.3 eV on Co)", "starting_structure": "a calculated one from the Materials Project"}, "values": {"electron_mass_mₑ": "over 50", "electron_masses_by_direction_mₑ": {"at 9° from b": "over 50", "at 18° from [10−1]": "over 50", "at 15° from [1−11]": "over 50"}, "electron_density_of_states_mass_mₑ": 24, "effective_density_of_conduction_states_at_300_K_per_cm3": 3e+21, "distance_to_the_next_conduction_band_of_its_spin_eV": 0.78, "hole_mass_mₑ": 28, "hole_masses_by_direction_mₑ": {"at 18° from b": 16, "at 12° from [10−1]": 37, "at 27° from [1−11]": "over 50"}, "hole_density_of_states_mass_mₑ": 14, "effective_density_of_valence_states_at_300_K_per_cm3": 1.3e+21, "distance_to_the_next_valence_band_of_its_spin_eV": 0.01}, "ground_state": {"method": "r²SCAN+U+rVV10", "program": "dft", "energy_above_hull_meV_per_atom": 0, "magnetic_order": "antiferromagnetic"}, "notes_on_the_results": {"notes": ["Electrons: 2300 mₑ at 9° from b, 5100 at 18° from [10−1] and 8300 at 15° from [1−11], with a harmonic mean of 4000. Their density-of-states mass, with all bands and valleys, is 24.2 mₑ. At the edge's own wavevector, the next band of its spin lies 0.81 eV higher. Among the states within 0.1 eV of the edge, that vertical distance falls to about 0.78 eV.", "Holes: 15.8 mₑ at 18° from b, 37.3 at 12° from [10−1] and 62 at 27° from [1−11], with a harmonic mean of 28.2. Their density-of-states mass, with all bands and valleys, is 14.2 mₑ. At the edge's own wavevector, the next band of its spin lies 0.10 eV lower. Among the states within 0.1 eV of the edge, that vertical distance falls to about 0.01 eV.", "The magnetic cell is twice as large as the crystal's primitive cell. That folds the bands, so the next band can be the same one, brought from another wavevector."], "on_the_method": {"known_error": "We have no test on magnets or on crystals of molecules or on bands as narrow as its electrons' and holes', whose masses depend strongly on the functional and the U, and whose real carriers often hop as small polarons."}}, "run_times": {"this_property": ["r²SCAN+U+rVV10 single point with band energies, 5 runs (60 atoms, 75 k-points, spin-polarised): from 42 s (bands at 2 k-points) to 2.9 min (bands at 320 k-points) on 16 vCPUs (AMD EPYC), summing to 8.8 min.", "BoltzTraP2, band interpolation and Boltzmann transport (60 atoms, 10 bands, 79 irreducible k-points): 3 s on 4 vCPUs (AMD EPYC).", "Together these used 2.4 vCPU-hours."]}}